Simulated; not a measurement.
{"material": "amorphous SiO₂/largely crystalline HfO₂ with an oxide layer of 75% B and 25% In", "family": "dipole layers between amorphous silica and largely crystalline hafnia", "design": {"dopant": "B", "codopant": "In", "share": 25}, "added_cations_1e14_per_cm2": {"B": 5.44, "In": 1.81}, "method": "Learned potentials made this structure. NEP89 quenched the two films, and PET-MAD relaxed them, and then, with every mass set to 25 u, melted the middle of the stack at 5000 K, held it at 3200 K for 4.5 ps, cooled it to 1400 K in 9 ps and then to 100 K, and relaxed it. r²SCAN at 500 eV (PAW, Γ point, dipole correction) then relaxed it for up to 12 steps, towards 0.12 eV/Å. Atoms tagged 0 stayed where the potentials put them, and those tagged 2 moved as one body. The undoped stacks' and crystalline oxides' values were calculated beforehand in the DFT code, with the same PAW files. A threshold shift is the vacuum step of a blank, which is the same stack with a layer of HfO₂, less this stack's.", "check_against_measurements": "This method missed its check: for six elements, differences between mean shifts were 0.32 V off, where 0.25 was allowed and predicting no change gives 0.44. That supports a large change's direction, and not its size. The other quantities are unchecked. No measured shift was compared for B. No measured shift was compared for In.", "limits": "There is no silicon channel, gate metal or fixed charge, and the layer was put at the interface by hand. The potentials have no explicit long-range electrostatics. PET-MAD's energies favour large dipoles more than r²SCAN's do, so it probably exaggerates differences between layers. The slab's free faces can set its gap. The melt's height is fixed by an assumed volume for each oxide, which the added thickness mostly repeats.", "note": "This is one small glass. Its step scatters from glass to glass by 0.6 to 1.2 V, depending on the layer, so only the mean of many is a prediction. A state's shares are as the DFT code divides it among the atoms, and another division would give other shares.", "zero_of_the_shifts": "The blank only adds HfO₂ to HfO₂, which should shift nothing, yet its vacuum step lies 0.26 ± 0.05 V from that of the stack with no layer, for an unknown cause. So the zero of these shifts is unsure by about that much, and those from the blank were mostly more negative than the measured ones. This layer's mean shift is negative from the blank and positive from the stack with no layer, so the calculation doesn't show which way it moves a threshold.", "threshold_shift_of_all_cells_V": {"mean": -0.153, "standard_error": 0.076, "cells": 126, "mean_from_the_stack_with_no_layer": 0.111}, "r2SCAN": {"vacuum_step_hafnia_less_silica_eV": -1.305, "slab_gap_eV": 3.982, "highest_filled_state_shares": {"Si": 0.0, "O": 0.95, "Hf": 0.05, "B": 0.0, "In": 0.0}, "lowest_empty_state_shares": {"Si": 0.0, "O": 0.52, "Hf": 0.17, "B": 0.02, "In": 0.29}, "threshold_shift_V": -0.1, "largest_force_left_eV_per_angstrom": 0.097, "dopants": {"B": {"effective_coordination_number": 3.13, "oxygen_bond_angstrom": 1.392, "share_of_its_oxygens_on_Si": 0.22, "share_of_its_oxygens_on_Hf": 0.72}, "In": {"effective_coordination_number": 5.29, "oxygen_bond_angstrom": 2.149, "share_of_its_oxygens_on_Si": 0.09, "share_of_its_oxygens_on_Hf": 0.82}}, "Si_O_Si_bridges": 45, "oxygens_on_one_Si": 6, "O_O_bonds": 0}, "structure_from_the_learned_potentials": {"cell_angstrom": [10.5, 10.5, 29.0], "elements": "Si O Si O O Si Si O Si O O O O Si O Si O O O O Si O Si O O Si Si Si O O O O Si O O Si O O O Si O O O Si O Si O O O O O O O Si Si O O O O O O O Si Si Si O Si O O Si O O O Hf O O O Hf Hf O Hf O O O O O O O O O O Hf O O O Hf O O O Hf O O O O O Hf O O O Hf O Hf O Hf Hf O Hf O O O O O Hf Hf O Hf Hf O O O Hf O Hf Hf O O Hf O O O Hf O Hf Hf B O In O B O B O O O O B O O B In B O O O", "tags": "00001100011011111111101000011110101011010100110101001100111000000000110012211121221212212221111111212211222122122122121112221111221221122122211111111111111111111111", "positions_angstrom": [[4.75, 7.036, 8.798], [2.42, 5.132, 6.052], [0.911, 1.338, 6.317], [9.968, 1.146, 5.548], [8.229, 0.644, 12.098], [7.334, 5.673, 9.491], [4.015, 5.354, 6.43], [6.361, 6.863, 9.008], [9.177, 10.267, 5.981], [10.003, 7.632, 9.571], [5.541, 0.899, 12.018], [8.077, 5.046, 8.151], [1.977, 4.365, 12.574], [4.155, 0.834, 11.177], [6.396, 4.646, 10.336], [9.469, 7.284, 11.041], [3.15, 4.401, 10.283], [7.088, 7.408, 14.912], [4.501, 0.877, 9.581], [1.857, 8.82, 9.875], [1.806, 4.782, 9.481], [4.184, 5.686, 8.039], [3.018, 8.466, 10.966], [8.884, 2.545, 8.263], [4.571, 6.675, 5.642], [6.017, 2.934, 6.405], [1.333, 4.062, 6.646], [6.983, 1.479, 11.55], [2.409, 7.659, 12.245], [6.783, 5.547, 12.898], [3.51, 9.896, 11.517], [9.097, 10.41, 7.621], [0.477, 4.827, 12.012], [2.568, 8.235, 5.661], [3.181, 2.074, 11.615], [8.727, 3.839, 7.29], [9.224, 8.777, 11.64], [7.02, 1.309, 9.917], [7.56, 3.459, 6.2], [6.21, 6.174, 14.303], [10.188, 4.301, 6.653], [7.085, 2.983, 12.121], [1.618, 2.688, 5.811], [0.97, 7.788, 9.014], [1.728, 6.351, 9.119], [9.526, 10.39, 11.514], [4.386, 8.223, 7.738], [0.31, 0.188, 12.498], [6.209, 0.022, 7.657], [9.817, 0.55, 10.035], [0.701, 8.116, 7.479], [10.209, 9.089, 5.461], [0.526, 4.406, 10.431], [3.243, 3.71, 11.739], [6.171, 10.5, 6.027], [0.667, 1.459, 7.917], [8.254, 6.301, 10.672], [4.684, 4.096, 12.344], [4.124, 7.515, 10.233], [5.818, 1.536, 5.566], [7.659, 10.104, 5.451], [1.819, 3.884, 8.167], [4.148, 8.184, 6.115], [5.887, 1.155, 8.767], [1.2, 8.951, 6.175], [4.926, 4.071, 6.013], [9.696, 1.158, 8.507], [5.078, 9.391, 5.526], [9.893, 3.984, 12.831], [6.243, 4.356, 11.937], [1.77, 10.483, 6.187], [5.759, 2.565, 7.976], [5.14, 7.873, 18.682], [4.299, 2.439, 23.125], [0.299, 9.442, 21.536], [6.166, 5.171, 17.615], [9.528, 0.568, 19.588], [5.249, 2.002, 19.472], [6.965, 7.688, 22.022], [9.001, 2.663, 14.551], [4.301, 5.937, 23.123], [3.156, 0.689, 23.546], [6.695, 0.629, 19.934], [5.598, 7.687, 23.494], [9.489, 4.0, 19.552], [0.301, 5.941, 21.536], [5.549, 9.441, 21.538], [7.049, 7.192, 19.717], [0.346, 4.188, 23.491], [8.075, 2.438, 21.733], [8.077, 5.939, 21.731], [10.399, 6.061, 16.385], [3.761, 0.955, 18.819], [2.97, 8.097, 16.293], [4.408, 3.839, 19.28], [0.145, 2.362, 19.376], [6.608, 2.236, 18.02], [6.272, 4.865, 15.323], [8.405, 4.189, 23.544], [5.331, 5.719, 19.411], [5.546, 2.44, 21.537], [3.157, 7.69, 23.545], [9.262, 2.164, 17.544], [6.976, 4.511, 19.925], [0.296, 2.438, 21.533], [9.55, 2.438, 23.121], [3.154, 4.189, 23.549], [1.627, 5.078, 16.711], [5.596, 4.188, 23.494], [9.553, 9.438, 23.124], [1.868, 8.132, 19.928], [9.55, 5.938, 23.121], [0.349, 0.69, 23.493], [1.046, 9.062, 16.167], [1.714, 4.189, 22.02], [2.827, 9.44, 21.734], [8.132, 8.828, 15.824], [5.549, 5.938, 21.536], [9.896, 7.84, 15.642], [7.571, 0.331, 16.342], [1.785, 2.111, 17.992], [8.407, 0.691, 23.548], [4.301, 9.439, 23.123], [6.964, 0.689, 22.023], [9.647, 4.87, 15.039], [0.284, 9.354, 19.302], [7.916, 0.533, 18.334], [0.759, 0.439, 14.922], [2.824, 2.44, 21.735], [2.828, 5.938, 21.734], [3.012, 7.981, 18.317], [5.597, 0.69, 23.495], [1.713, 0.688, 22.019], [9.029, 6.017, 19.808], [4.177, 4.53, 16.464], [8.076, 9.439, 21.74], [1.716, 7.689, 22.02], [2.003, 10.033, 17.887], [8.407, 7.686, 23.548], [0.348, 7.69, 23.492], [6.963, 4.189, 22.02], [3.381, 6.044, 18.663], [9.332, 1.089, 15.609], [2.667, 4.104, 18.18], [9.498, 3.857, 14.143], [0.002, 6.417, 11.979], [3.165, 6.112, 15.394], [0.919, 7.649, 17.652], [5.518, 4.816, 16.452], [1.304, 8.987, 13.938], [2.361, 0.844, 18.609], [9.608, 7.834, 19.714], [8.898, 9.973, 14.483], [9.881, 9.925, 17.217], [1.578, 3.985, 19.815], [0.727, 10.26, 13.707], [7.253, 8.938, 18.01], [4.676, 6.602, 14.165], [6.507, 8.108, 18.779], [7.929, 3.848, 17.995], [1.731, 7.728, 13.42], [1.553, 0.7, 19.868], [1.525, 6.714, 14.295], [8.97, 5.749, 17.756]]}, "structure_after_r2SCAN": {"cell_angstrom": [10.5, 10.5, 29.0], "elements": "Si O Si O O Si Si O Si O O O O Si O Si O O O O Si O Si O O Si Si Si O O O O Si O O Si O O O Si O O O Si O Si O O O O O O O Si Si O O O O O O O Si Si Si O Si O O Si O O O Hf O O O Hf Hf O Hf O O O O O O O O O O Hf O O O Hf O O O Hf O O O O O Hf O O O Hf O Hf O Hf Hf O Hf O O O O O Hf Hf O Hf Hf O O O Hf O Hf Hf O O Hf O O O Hf O Hf Hf B O In O B O B O O O O B O O B In B O O O", "tags": "00001100011011111111101000011110101011010100110101001100111000000000110012211121221212212221111111212211222122122122121112221111221221122122211111111111111111111111", "positions_angstrom": [[4.75, 7.036, 8.798], [2.42, 5.132, 6.052], [0.911, 1.338, 6.317], [9.968, 1.146, 5.548], [8.218, 0.587, 12.081], [7.319, 5.655, 9.473], [4.015, 5.354, 6.43], [6.361, 6.863, 9.008], [9.177, 10.267, 5.981], [10.014, 7.573, 9.568], [5.536, 0.88, 12.001], [8.077, 5.046, 8.151], [1.977, 4.334, 12.555], [4.146, 0.811, 11.167], [6.373, 4.606, 10.277], [9.457, 7.235, 11.031], [3.162, 4.397, 10.274], [7.127, 7.282, 14.814], [4.501, 0.862, 9.575], [1.847, 8.83, 9.873], [1.827, 4.796, 9.467], [4.184, 5.686, 8.039], [3.017, 8.452, 10.947], [8.884, 2.545, 8.263], [4.571, 6.675, 5.642], [6.017, 2.934, 6.405], [1.333, 4.062, 6.646], [6.985, 1.438, 11.532], [2.42, 7.569, 12.173], [6.8, 5.508, 12.786], [3.503, 9.873, 11.524], [9.097, 10.41, 7.621], [0.474, 4.783, 11.982], [2.568, 8.235, 5.661], [3.168, 2.047, 11.591], [8.727, 3.839, 7.29], [9.208, 8.736, 11.6], [7.028, 1.285, 9.904], [7.56, 3.459, 6.2], [6.229, 6.081, 14.2], [10.188, 4.301, 6.653], [7.1, 2.947, 12.079], [1.618, 2.688, 5.811], [0.97, 7.788, 9.014], [1.76, 6.366, 9.113], [9.519, 10.346, 11.486], [4.386, 8.223, 7.738], [0.332, 0.124, 12.432], [6.209, 0.022, 7.657], [9.811, 0.537, 10.025], [0.701, 8.116, 7.479], [10.209, 9.089, 5.461], [0.541, 4.412, 10.396], [3.241, 3.68, 11.716], [6.171, 10.5, 6.027], [0.667, 1.459, 7.917], [8.247, 6.259, 10.651], [4.693, 4.037, 12.314], [4.134, 7.521, 10.223], [5.818, 1.536, 5.566], [7.659, 10.104, 5.451], [1.819, 3.884, 8.167], [4.148, 8.184, 6.115], [5.887, 1.155, 8.767], [1.2, 8.951, 6.175], [4.926, 4.071, 6.013], [9.696, 1.158, 8.507], [5.078, 9.391, 5.526], [9.898, 3.868, 12.732], [6.241, 4.302, 11.87], [1.77, 10.483, 6.187], [5.759, 2.565, 7.976], [5.199, 7.67, 18.524], [4.332, 2.2, 22.977], [0.332, 9.204, 21.389], [6.222, 4.966, 17.466], [9.563, 0.352, 19.46], [5.3, 1.792, 19.326], [6.998, 7.45, 21.874], [9.027, 2.512, 14.446], [4.334, 5.699, 22.976], [3.189, 0.451, 23.399], [6.714, 0.387, 19.786], [5.631, 7.449, 23.346], [9.539, 3.785, 19.438], [0.334, 5.702, 21.388], [5.582, 9.203, 21.39], [7.097, 6.969, 19.57], [0.379, 3.95, 23.343], [8.108, 2.2, 21.585], [8.11, 5.701, 21.583], [10.444, 5.897, 16.266], [3.801, 0.78, 18.66], [3.016, 7.92, 16.166], [4.453, 3.625, 19.111], [0.193, 2.142, 19.236], [6.672, 2.022, 17.896], [6.295, 4.736, 15.163], [8.438, 3.951, 23.396], [5.372, 5.503, 19.26], [5.579, 2.202, 21.39], [3.19, 7.451, 23.398], [9.321, 1.977, 17.438], [7.001, 4.269, 19.777], [0.329, 2.199, 21.386], [9.584, 2.199, 22.973], [3.188, 3.951, 23.401], [1.666, 4.881, 16.575], [5.63, 3.95, 23.346], [9.586, 9.2, 22.977], [1.921, 7.907, 19.781], [9.583, 5.699, 22.974], [0.382, 0.452, 23.346], [1.099, 8.892, 16.042], [1.747, 3.951, 21.873], [2.86, 9.202, 21.586], [8.198, 8.688, 15.696], [5.582, 5.7, 21.389], [9.929, 7.668, 15.544], [7.638, 0.166, 16.209], [1.81, 1.896, 17.842], [8.44, 0.452, 23.401], [4.334, 9.201, 22.975], [6.997, 0.451, 21.875], [9.647, 4.726, 14.932], [0.336, 9.136, 19.166], [7.96, 0.318, 18.212], [0.835, 0.342, 14.847], [2.857, 2.202, 21.588], [2.861, 5.7, 21.586], [3.072, 7.769, 18.177], [5.63, 0.452, 23.348], [1.746, 0.45, 21.871], [9.09, 5.794, 19.686], [4.222, 4.338, 16.316], [8.109, 9.201, 21.592], [1.749, 7.451, 21.872], [2.052, 9.839, 17.745], [8.44, 7.448, 23.4], [0.381, 7.452, 23.344], [6.996, 3.951, 21.872], [3.432, 5.83, 18.526], [9.396, 0.947, 15.51], [2.717, 3.884, 18.027], [9.503, 3.715, 14.04], [-0.029, 6.365, 11.988], [3.191, 5.927, 15.267], [0.983, 7.465, 17.515], [5.557, 4.639, 16.301], [1.309, 8.888, 13.836], [2.399, 0.642, 18.458], [9.672, 7.604, 19.569], [9.016, 9.823, 14.368], [9.918, 9.74, 17.09], [1.631, 3.766, 19.663], [0.75, 10.171, 13.634], [7.317, 8.731, 17.88], [4.699, 6.529, 14.088], [6.565, 7.89, 18.634], [7.98, 3.649, 17.864], [1.742, 7.631, 13.345], [1.603, 0.485, 19.724], [1.544, 6.623, 14.229], [9.034, 5.549, 17.636]]}, "run_times": ["melt and quench of 2 cells with the learned potential PET-MAD, 64 runs (164 atoms): 2,029 to 5,369 s each on 4 vCPUs (AMD EPYC, Intel Xeon).", "r²SCAN relaxation, 127 runs (164 atoms): 110 to 740 s each on 16 vCPUs (AMD EPYC, Intel Xeon).", "HSE06 single point, 4 runs (164 atoms): 589 to 679 s each on 16 vCPUs (AMD EPYC)."]}